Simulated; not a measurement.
{"material": "amorphous SiO₂/largely crystalline HfO₂ with an oxide layer of 75% Nd and 25% Dy", "family": "dipole layers between amorphous silica and largely crystalline hafnia", "design": {"dopant": "Dy", "codopant": "Nd", "share": 75}, "added_cations_1e14_per_cm2": {"Dy": 1.81, "Nd": 5.44}, "method": "Learned potentials made this structure. NEP89 quenched the two films, and PET-MAD relaxed them, and then, with every mass set to 25 u, melted the middle of the stack at 5000 K, held it at 3200 K for 4.5 ps, cooled it to 1400 K in 9 ps and then to 100 K, and relaxed it. r²SCAN in our DFT code at 500 eV (PAW, Γ point, dipole correction) then relaxed it for up to 12 steps, towards 0.12 eV/Å. Atoms tagged 0 stayed where the potentials put them, and those tagged 2 moved as one body. The undoped stacks' and crystalline oxides' values were calculated beforehand in our DFT code, with the same PAW files. A threshold shift is the vacuum step of a blank, which is the same stack with a layer of HfO₂, less this stack's. The learned potential is poor for open 4f shells, so it melted Y in place of Dy, and only the DFT relaxation tells the two apart. There Dy is trivalent, with its 4f electrons held in the core, so their levels are left out of the gap. The learned potential is poor for open 4f shells, so it melted La in place of Nd, and only the DFT relaxation tells the two apart. There Nd is trivalent, with its 4f electrons held in the core, so their levels are left out of the gap.", "check_against_measurements": "This method missed its check: for six elements, differences between mean shifts were 0.32 V off, where 0.25 was allowed and predicting no change gives 0.44. That supports a large change's direction, and not its size. The other quantities are unchecked. Measured with Dy alone, in other stacks: about −0.25 V from a 1 nm cap, of which an unknown share reached the interface (Van Elshocht et al., Journal of Vacuum Science and Technology B 27, 209, 2009). No measured shift was compared for Nd.", "limits": "There is no silicon channel, gate metal or fixed charge, and the layer was put at the interface by hand. The potentials have no explicit long-range electrostatics. PET-MAD's energies favour large dipoles more than r²SCAN's do, so it probably exaggerates differences between layers. The slab's free faces can set its gap. The melt's height is fixed by an assumed volume for each oxide, which the added thickness mostly repeats.", "note": "This is one small glass. Its step scatters from glass to glass by 0.6 to 1.2 V, depending on the layer, so only the mean of many is a prediction. A state's shares are as our DFT code divides it among the atoms, and another division would give other shares.", "caution": "Some of these results are doubtful; see the notes after them.", "zero_of_the_shifts": "The blank only adds HfO₂ to HfO₂, which should shift nothing, yet its vacuum step lies 0.26 ± 0.05 V from that of the stack with no layer, for an unknown cause. So the zero of these shifts is unsure by about that much, and those from the blank were mostly more negative than the measured ones.", "threshold_shift_of_all_cells_V": {"mean": -0.584, "standard_error": 0.072, "cells": 128, "mean_from_the_stack_with_no_layer": -0.319}, "r2SCAN": {"vacuum_step_hafnia_less_silica_eV": -1.793, "slab_gap_eV": 3.668, "highest_filled_state_shares": {"O": 0.95, "Si": 0.03, "Hf": 0.01, "Dy": 0.0, "Nd": 0.01}, "lowest_empty_state_shares": {"O": 0.47, "Si": 0.0, "Hf": 0.38, "Dy": 0.0, "Nd": 0.14}, "threshold_shift_V": -0.206, "largest_force_left_eV_per_angstrom": 0.223, "dopants": {"Dy": {"effective_coordination_number": 5.76, "oxygen_bond_angstrom": 2.281, "share_of_its_oxygens_on_Si": 0.33, "share_of_its_oxygens_on_Hf": 0.58}, "Nd": {"effective_coordination_number": 5.45, "oxygen_bond_angstrom": 2.379, "share_of_its_oxygens_on_Si": 0.29, "share_of_its_oxygens_on_Hf": 0.71}}, "Si_O_Si_bridges": 44, "oxygens_on_one_Si": 8, "O_O_bonds": 0}, "HSE06_on_that_structure": {"vacuum_step_hafnia_less_silica_eV": -1.95, "slab_gap_eV": 4.708}, "structure_from_the_learned_potentials": {"cell_angstrom": [10.5, 10.5, 29.0], "elements": "O O O O Si O O Si O O O Si O O Si O O Si O O O O O O O O O O Si O Si O Si O O Si O Si O O O O Si O Si O O Si O O Si Si Si O O Si O O O O O Si Si O Si Si O Si Si Si O O O O O O O O O O O Hf Hf O Hf Hf O O O O O O O O O O O O O Hf O Hf O Hf O O O Hf O O O O Hf O O O O O Hf O Hf O Hf Hf Hf Hf Hf Hf Hf Hf O O O Hf Hf O O Hf O O O Hf O Hf O O Dy O Nd O O Nd Nd O O Nd O Nd Nd O O O Dy O", "tags": "10111101010011110011001101001001100010001001010101010111000000010100100111211111222121211122212122222212121112221111221211211111212212222222111211111111111111111111", "positions_angstrom": [[0.984, 2.172, 9.349], [8.316, 8.392, 5.239], [5.246, 3.572, 11.283], [2.384, 1.076, 11.72], [1.968, 2.664, 11.944], [0.085, 5.892, 12.566], [6.318, 6.711, 5.06], [4.146, 3.522, 10.136], [1.421, 1.264, 5.314], [6.475, 0.843, 9.995], [6.534, 1.057, 5.739], [5.37, 5.598, 5.752], [4.373, 9.76, 10.087], [4.268, 4.842, 9.174], [7.869, 8.679, 11.343], [0.257, 2.653, 11.742], [9.181, 1.003, 5.38], [1.27, 0.757, 8.611], [6.661, 8.074, 12.228], [9.158, 1.147, 10.144], [0.269, 9.429, 5.515], [5.67, 9.144, 5.547], [9.133, 7.794, 11.806], [3.41, 7.42, 9.086], [2.613, 5.385, 7.355], [8.03, 5.336, 12.095], [7.86, 4.992, 7.916], [8.038, 2.604, 7.097], [5.264, 7.488, 12.831], [3.978, 0.631, 5.515], [2.709, 4.539, 5.971], [9.419, 6.089, 9.944], [3.634, 8.337, 10.45], [3.137, 3.019, 6.268], [5.168, 0.045, 7.812], [8.206, 8.943, 8.139], [1.196, 10.148, 9.751], [0.126, 0.5, 5.897], [1.202, 4.577, 5.378], [2.591, 0.856, 7.684], [2.651, 3.553, 10.777], [9.595, 8.329, 7.56], [6.825, 8.054, 5.821], [5.436, 6.156, 13.738], [2.78, 1.459, 6.183], [4.29, 2.03, 9.389], [8.992, 4.563, 5.576], [9.326, 6.12, 11.598], [10.44, 6.802, 5.586], [7.768, 2.17, 12.063], [10.389, 5.257, 6.059], [1.528, 10.216, 11.384], [3.793, 6.082, 8.195], [0.309, 10.2, 12.427], [9.293, 3.617, 9.643], [7.741, 1.036, 10.938], [3.939, 5.173, 5.083], [8.042, 10.459, 7.573], [7.034, 8.044, 7.45], [0.086, 0.824, 7.51], [4.993, 6.322, 7.152], [9.786, 8.22, 5.945], [7.77, 4.099, 6.566], [7.915, 8.803, 9.727], [9.235, 4.966, 8.786], [5.014, 0.578, 9.329], [6.305, 4.276, 5.908], [5.329, 0.082, 6.189], [10.16, 2.425, 10.218], [7.97, 1.132, 6.462], [10.423, 5.112, 7.694], [2.391, 8.819, 11.419], [6.882, 7.711, 16.189], [9.659, 6.755, 15.558], [5.818, 7.061, 23.886], [7.202, 7.392, 19.058], [4.617, 5.345, 18.149], [1.932, 7.25, 14.34], [1.744, 7.081, 19.215], [4.653, 8.788, 18.406], [8.581, 1.81, 22.124], [1.861, 8.806, 23.512], [4.447, 0.058, 22.413], [2.326, 1.742, 17.362], [9.694, 3.56, 22.413], [3.496, 3.612, 17.58], [5.859, 5.304, 21.93], [9.747, 5.56, 18.178], [7.21, 2.913, 18.812], [7.143, 10.485, 19.695], [8.26, 7.056, 23.938], [3.008, 0.057, 23.937], [3.332, 5.308, 22.125], [2.01, 4.077, 18.998], [0.567, 7.059, 23.884], [1.907, 9.957, 18.892], [5.818, 3.557, 23.888], [0.61, 8.806, 21.927], [3.008, 3.557, 23.94], [1.86, 5.307, 23.512], [8.259, 0.057, 23.936], [7.113, 8.806, 23.513], [4.116, 10.132, 16.218], [1.861, 1.805, 23.512], [4.721, 7.087, 20.3], [0.609, 5.308, 21.926], [1.419, 9.766, 15.425], [3.614, 7.034, 18.582], [4.675, 1.835, 18.201], [3.331, 1.809, 22.124], [8.583, 8.807, 22.123], [8.58, 5.308, 22.122], [0.418, 8.71, 19.686], [10.019, 3.615, 20.291], [2.683, 4.536, 16.155], [3.686, 7.285, 16.547], [8.259, 3.559, 23.94], [5.859, 1.799, 21.93], [8.571, 6.818, 17.143], [0.608, 1.798, 21.928], [7.079, 2.976, 16.669], [9.904, 10.48, 20.157], [7.111, 1.806, 23.514], [6.025, 8.753, 19.868], [3.681, 0.086, 18.101], [0.444, 5.321, 19.674], [0.878, 1.014, 16.205], [3.099, 8.589, 15.171], [4.446, 3.558, 22.416], [5.86, 1.802, 19.83], [3.008, 7.057, 23.938], [5.859, 8.805, 21.93], [9.936, 7.067, 20.36], [9.697, 0.058, 22.411], [7.111, 5.307, 23.514], [3.331, 8.807, 22.123], [0.568, 3.559, 23.882], [4.446, 7.059, 22.413], [5.818, 0.058, 23.886], [0.567, 0.058, 23.884], [4.905, 3.496, 20.324], [8.643, 0.065, 18.358], [7.307, 0.783, 17.007], [9.697, 7.058, 22.411], [8.829, 10.098, 14.714], [7.339, 5.09, 16.942], [5.436, 5.923, 15.989], [0.241, 2.263, 14.927], [10.37, 8.28, 13.944], [10.087, 1.29, 17.716], [9.516, 8.771, 18.078], [6.613, 9.76, 15.305], [0.981, 1.928, 19.622], [2.274, 3.33, 13.342], [7.786, 2.694, 14.846], [1.11, 4.892, 14.496], [4.696, 8.641, 13.876], [6.527, 3.99, 12.977], [6.616, 5.148, 19.66], [4.587, 0.107, 20.211], [7.928, 10.205, 11.897], [4.405, 7.332, 11.47], [9.291, 1.372, 13.551], [5.282, 3.566, 16.18]]}, "structure_after_r2SCAN": {"cell_angstrom": [10.5, 10.5, 29.0], "elements": "O O O O Si O O Si O O O Si O O Si O O Si O O O O O O O O O O Si O Si O Si O O Si O Si O O O O Si O Si O O Si O O Si Si Si O O Si O O O O O Si Si O Si Si O Si Si Si O O O O O O O O O O O Hf Hf O Hf Hf O O O O O O O O O O O O O Hf O Hf O Hf O O O Hf O O O O Hf O O O O O Hf O Hf O Hf Hf Hf Hf Hf Hf Hf Hf O O O Hf Hf O O Hf O O O Hf O Hf O O Dy O Nd O O Nd Nd O O Nd O Nd Nd O O O Dy O", "tags": "10111101010011110011001101001001100010001001010101010111000000010100100111211111222121211122212122222212121112221111221211211111212212222222111211111111111111111111", "positions_angstrom": [[1.0, 2.157, 9.359], [8.316, 8.392, 5.239], [5.367, 3.621, 11.259], [2.486, 1.068, 11.634], [2.072, 2.654, 11.884], [0.459, 5.969, 12.387], [6.318, 6.711, 5.06], [4.253, 3.54, 10.128], [1.421, 1.264, 5.314], [6.534, 0.739, 9.992], [6.534, 1.057, 5.739], [5.37, 5.598, 5.752], [4.39, 9.742, 10.088], [4.322, 4.851, 9.154], [8.027, 8.555, 11.291], [0.348, 2.66, 11.727], [9.181, 1.003, 5.38], [1.27, 0.757, 8.611], [6.794, 7.702, 11.785], [9.217, 1.093, 10.216], [0.269, 9.429, 5.515], [5.67, 9.144, 5.547], [9.291, 7.743, 11.876], [3.391, 7.428, 9.056], [2.613, 5.385, 7.355], [8.413, 5.166, 12.29], [7.86, 4.992, 7.916], [8.038, 2.604, 7.097], [5.466, 7.324, 12.599], [3.978, 0.631, 5.515], [2.709, 4.539, 5.971], [9.427, 6.058, 9.972], [3.649, 8.314, 10.424], [3.137, 3.019, 6.268], [5.168, 0.045, 7.812], [8.206, 8.943, 8.139], [1.259, 10.104, 9.7], [0.126, 0.5, 5.897], [1.202, 4.577, 5.378], [2.591, 0.856, 7.684], [2.737, 3.559, 10.728], [9.595, 8.329, 7.56], [6.825, 8.054, 5.821], [5.651, 6.004, 13.507], [2.78, 1.459, 6.183], [4.387, 2.032, 9.405], [8.992, 4.563, 5.576], [9.551, 6.065, 11.629], [10.44, 6.802, 5.586], [7.799, 2.021, 12.094], [10.389, 5.257, 6.059], [1.615, 10.227, 11.304], [3.793, 6.082, 8.195], [0.377, 10.237, 12.306], [9.302, 3.584, 9.618], [7.778, 0.901, 10.965], [3.939, 5.173, 5.083], [8.042, 10.459, 7.573], [7.034, 8.044, 7.45], [0.086, 0.824, 7.51], [4.993, 6.322, 7.152], [9.786, 8.22, 5.945], [7.77, 4.099, 6.566], [8.115, 8.806, 9.717], [9.235, 4.966, 8.786], [5.054, 0.557, 9.334], [6.305, 4.276, 5.908], [5.329, 0.082, 6.189], [10.176, 2.413, 10.228], [7.97, 1.132, 6.462], [10.423, 5.112, 7.694], [2.432, 8.812, 11.432], [7.454, 7.606, 15.873], [10.178, 6.624, 15.236], [6.561, 6.999, 23.521], [7.894, 7.296, 18.712], [5.14, 5.378, 17.846], [2.355, 7.232, 14.18], [2.398, 6.994, 18.89], [5.45, 8.804, 18.006], [9.324, 1.748, 21.759], [2.604, 8.744, 23.148], [5.19, -0.004, 22.048], [3.019, 1.731, 17.152], [10.438, 3.498, 22.048], [4.016, 3.63, 17.245], [6.602, 5.242, 21.565], [10.4, 5.465, 17.816], [7.918, 2.902, 18.536], [7.886, 10.415, 19.39], [9.003, 6.994, 23.574], [3.751, -0.005, 23.572], [4.075, 5.246, 21.76], [2.637, 3.979, 18.751], [1.31, 6.997, 23.52], [2.676, 9.803, 18.534], [6.561, 3.495, 23.523], [1.353, 8.744, 21.563], [3.752, 3.495, 23.576], [2.603, 5.245, 23.148], [9.002, -0.005, 23.572], [7.856, 8.744, 23.149], [4.635, 10.154, 15.879], [2.604, 1.743, 23.148], [5.427, 7.076, 19.938], [1.352, 5.246, 21.562], [1.9, 9.857, 15.011], [4.246, 7.122, 18.269], [5.55, 1.852, 17.703], [4.074, 1.747, 21.759], [9.326, 8.745, 21.759], [9.323, 5.246, 21.758], [1.1, 8.632, 19.317], [10.685, 3.537, 19.944], [3.007, 4.512, 15.963], [4.21, 7.328, 16.261], [9.002, 3.497, 23.575], [6.602, 1.737, 21.566], [9.131, 6.679, 16.857], [1.351, 1.736, 21.564], [7.364, 2.845, 16.483], [10.624, 10.419, 19.794], [7.854, 1.744, 23.15], [6.773, 8.696, 19.501], [4.395, 0.096, 17.782], [1.094, 5.241, 19.323], [1.576, 1.135, 15.821], [3.539, 8.6, 14.895], [5.189, 3.497, 22.052], [6.602, 1.742, 19.483], [3.752, 6.995, 23.573], [6.602, 8.743, 21.565], [10.618, 7.008, 20.004], [10.44, -0.004, 22.046], [7.854, 5.245, 23.15], [4.074, 8.745, 21.758], [1.311, 3.497, 23.518], [5.19, 6.997, 22.049], [6.562, -0.004, 23.521], [1.31, -0.004, 23.52], [5.571, 3.407, 19.956], [9.34, -0.03, 17.978], [7.87, 0.634, 16.768], [10.44, 6.996, 22.046], [9.222, 9.936, 14.526], [7.804, 5.004, 16.747], [5.962, 5.96, 15.72], [0.511, 2.262, 14.755], [10.803, 8.291, 13.708], [10.832, 1.15, 17.37], [10.176, 8.668, 17.733], [7.072, 9.642, 15.093], [1.59, 1.87, 19.258], [2.468, 3.238, 13.295], [8.031, 2.539, 14.692], [1.445, 5.014, 14.339], [5.156, 8.56, 13.651], [6.736, 3.871, 12.94], [7.115, 5.096, 19.252], [5.287, 0.106, 19.823], [7.903, 10.046, 11.927], [4.382, 7.263, 11.416], [9.538, 1.318, 13.463], [5.689, 3.677, 15.774]]}, "notes_on_the_results": {"known_limit": "Where our DFT code holds a lanthanide's 4f shell in the core, it uses pslibrary's PAW files with an added f projector. That projector was set by agreement with VASP, so a repeat in VASP isn't wholly independent. "}, "run_times": ["melt and quench of 2 cells with the learned potential PET-MAD, 64 runs (164 atoms): 2,217 to 6,336 s each on 4 vCPUs (AMD EPYC, Intel Xeon).", "r²SCAN relaxation in our DFT code, 128 runs (164 atoms): 153 to 1,060 s each on 16 vCPUs (AMD EPYC, Intel Xeon).", "HSE06 single point in our DFT code, 4 runs (164 atoms): 430 to 1,171 s each on 16 vCPUs (AMD EPYC, Intel Xeon)."]}